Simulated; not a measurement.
{"formula": "Ti2VB6", "space_group": "P6/mmm", "property": "Bader charges", "method": {"name": "r²SCAN, with Bader's analysis of the density", "program": "our DFT code", "known_error": "In our tests on over 100 crystals, our DFT code's and VASP's mean charges of an element differed by 0.01 e in the median, and by about 0.3 e at most, in perchlorates, where our DFT code's match a calculation with all the electrons."}, "notes": ["A Bader charge is not an oxidation state: in a salt it's usually smaller, and in an alloy it also counts how the atoms share the space.", "Our own script averages the atoms' charges, and gives any maximum of the density on a bond between two like atoms of a non-metal or metalloid to those atoms.", "Electrons between the atoms, as in an electride, count as an atom's unless the density has a maximum there."], "structure": {"cell": {"a": 5.217, "c": 3.15}, "sites": [["Ti", "2c", "1/3", "2/3", 0], ["V", "1a", 0, 0, 0], ["B", "6k", 0.3317, 0, 0.5]], "relaxed_in": "r²SCAN", "starting_structure": "a calculated one from the Alexandria database"}, "values": {"mean_charges_e": {"Ti": 1.52, "V": 1.32, "B": -0.73}, "mean_basin_volumes_Å3": {"Ti": 8.1, "V": 8.4, "B": 8.3}}, "ground_state": {"method": "r²SCAN", "program": "our DFT code", "energy_above_hull_meV_per_atom": 8, "magnetic_order": "none"}, "run_times": {"this_property": ["Our DFT code, r²SCAN single point with Bader charges (9 atoms, 1,600 k-points): 17 s on 4 vCPUs (AMD EPYC)."]}}